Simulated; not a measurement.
{"formula": "C4H8ClLiO2", "space_group": "P2_12_12_1", "property": "infrared spectrum", "method": {"name": "r²SCAN+rVV10, from the harmonic vibrations at Γ and the Born charges, with the response to a field in r²SCAN", "program": "dft", "known_error": "In our tests of r²SCAN on 200 measured infrared and Raman lines of 41 crystals, half of the frequencies were within 1.6% and nine in ten within 7%, soft ones worst, but no intensity was compared with a measurement."}, "notes": ["By symmetry, the optical modes are 48A, seen in Raman spectra alone; and 47B1 + 47B2 + 47B3, seen in both Raman and infrared spectra.", "Only a few kinds of bond are examined in naming a mode's motion, so it may also stretch others.", "The lines are at their harmonic, transverse frequencies. Stability away from Γ wasn't calculated. Intensities are areas, averaged over directions and for a mole of the formula as it's written. A relative one has the largest as 100, and is null where symmetry forbids the line. Brackets give the direction of the field that is absorbed. Only the main shares of the kinetic energy are given.", "Harmonic stretches of bonds to H lie several per cent above the real ones.", "The remaining notes are on the crystal's structure and ground state.", "The gap in r²SCAN+rVV10 is typically 20 to 30% too narrow, by our tests."], "caution": "Some of these results are doubtful; see the notes after them.", "values": {"infrared_active_lines": 141, "strongest_line_cm-1": 419, "its_intensity_km_per_mol": 189, "total_intensity_km_per_mol": 1686, "highest_polar_longitudinal_frequency_cm-1": 3117, "lines": [{"frequency_cm-1": 46, "symmetry": "A", "relative_intensity": null, "raman_active": true, "kinetic_energy": "Cl 47%, C 23%, O 17%"}, {"frequency_cm-1": 49, "symmetry": "A", "relative_intensity": null, "raman_active": true, "kinetic_energy": "C 51%, O 20%, H 17%", "motion": "turns C₄H₈O₂ groups"}, {"frequency_cm-1": 60, "symmetry": "B3 (∥ a)", "relative_intensity": 0, "raman_active": true, "kinetic_energy": "C 42%, Cl 29%, H 16%", "motion": "turns C₄H₈O₂ groups"}, {"frequency_cm-1": 62, "symmetry": "B1 (∥ c)", "relative_intensity": 2, "raman_active": true, "kinetic_energy": "C 36%, Cl 32%, O 23%", "motion": "shifts C₄H₈O₂ groups"}, {"frequency_cm-1": 63, "symmetry": "B2 (∥ b)", "relative_intensity": 0, "raman_active": true, "kinetic_energy": "C 34%, Cl 32%, O 22%"}, {"frequency_cm-1": 71, "symmetry": "B1 (∥ c)", "relative_intensity": 0, "raman_active": true, "kinetic_energy": "Cl 40%, O 28%, C 20%"}, {"frequency_cm-1": 78, "symmetry": "B2 (∥ b)", "relative_intensity": 0, "raman_active": true, "kinetic_energy": "C 43%, O 31%", "motion": "shifts C₄H₈O₂ groups"}, {"frequency_cm-1": 81, "symmetry": "A", "relative_intensity": null, "raman_active": true, "kinetic_energy": "Cl 43%, C 31%"}, {"frequency_cm-1": 83, "symmetry": "B1 (∥ c)", "relative_intensity": 0, "raman_active": true, "kinetic_energy": "C 44%, O 37%", "motion": "shifts C₄H₈O₂ groups"}, {"frequency_cm-1": 85, "symmetry": "B3 (∥ a)", "relative_intensity": 0, "raman_active": true, "kinetic_energy": "Cl 62%, C 20%"}, {"frequency_cm-1": 89, "symmetry": "A", "relative_intensity": null, "raman_active": true, "kinetic_energy": "C 39%, O 31%, Cl 19%", "motion": "shifts C₄H₈O₂ groups"}, {"frequency_cm-1": 94, "symmetry": "B3 (∥ a)", "relative_intensity": 0, "raman_active": true, "kinetic_energy": "C 34%, O 33%, Cl 24%", "motion": "shifts C₄H₈O₂ groups"}, {"frequency_cm-1": 96, "symmetry": "B1 (∥ c)", "relative_intensity": 2, "raman_active": true, "kinetic_energy": "Cl 34%, C 30%, O 24%"}, {"frequency_cm-1": 96, "symmetry": "A", "relative_intensity": null, "raman_active": true, "kinetic_energy": "C 44%, O 31%", "motion": "shifts C₄H₈O₂ groups"}, {"frequency_cm-1": 99, "symmetry": "B2 (∥ b)", "relative_intensity": 1, "raman_active": true, "kinetic_energy": "Cl 34%, C 31%, O 24%"}, {"frequency_cm-1": 102, "symmetry": "B2 (∥ b)", "relative_intensity": 0, "raman_active": true, "kinetic_energy": "C 53%, H 20%, Cl 19%", "motion": "turns C₄H₈O₂ groups"}, {"frequency_cm-1": 108, "symmetry": "A", "relative_intensity": null, "raman_active": true, "kinetic_energy": "C 48%, O 34%", "motion": "shifts C₄H₈O₂ groups"}, {"frequency_cm-1": 114, "symmetry": "B3 (∥ a)", "relative_intensity": 0, "raman_active": true, "kinetic_energy": "C 45%, O 36%", "motion": "shifts C₄H₈O₂ groups"}, {"frequency_cm-1": 114, "symmetry": "B1 (∥ c)", "relative_intensity": 1, "raman_active": true, "kinetic_energy": "C 62%, H 25%", "motion": "turns C₄H₈O₂ groups"}, {"frequency_cm-1": 115, "symmetry": "A", "relative_intensity": null, "raman_active": true, "kinetic_energy": "Cl 42%, C 25%, O 17%"}, {"frequency_cm-1": 118, "symmetry": "B2 (∥ b)", "relative_intensity": 0, "raman_active": true, "kinetic_energy": "Cl 39%, O 29%, C 24%"}, {"frequency_cm-1": 122, "symmetry": "B3 (∥ a)", "relative_intensity": 0, "raman_active": true, "kinetic_energy": "C 35%, Cl 28%, O 21%", "motion": "turns C₄H₈O₂ groups"}, {"frequency_cm-1": 129, "symmetry": "B1 (∥ c)", "relative_intensity": 9, "raman_active": true, "kinetic_energy": "Cl 37%, C 35%, O 17%"}, {"frequency_cm-1": 135, "symmetry": "A", "relative_intensity": null, "raman_active": true, "kinetic_energy": "Cl 72%"}, {"frequency_cm-1": 140, "symmetry": "B2 (∥ b)", "relative_intensity": 3, "raman_active": true, "kinetic_energy": "C 41%, O 25%, Cl 20%", "motion": "turns C₄H₈O₂ groups"}, {"frequency_cm-1": 143, "symmetry": "B3 (∥ a)", "relative_intensity": 0, "raman_active": true, "kinetic_energy": "Cl 41%, C 32%, O 16%"}, {"frequency_cm-1": 148, "symmetry": "B3 (∥ a)", "relative_intensity": 2, "raman_active": true, "kinetic_energy": "Cl 59%, C 19%"}, {"frequency_cm-1": 152, "symmetry": "B3 (∥ a)", "relative_intensity": 1, "raman_active": true, "kinetic_energy": "C 42%, O 34%"}, {"frequency_cm-1": 155, "symmetry": "B2 (∥ b)", "relative_intensity": 5, "raman_active": true, "kinetic_energy": "C 30%, Cl 30%, O 28%"}, {"frequency_cm-1": 163, "symmetry": "B1 (∥ c)", "relative_intensity": 0, "raman_active": true, "kinetic_energy": "C 33%, Cl 29%, O 27%", "motion": "turns C₄H₈O₂ groups"}, {"frequency_cm-1": 170, "symmetry": "A", "relative_intensity": null, "raman_active": true, "kinetic_energy": "Cl 38%, C 29%, O 21%", "motion": "turns C₄H₈O₂ groups"}, {"frequency_cm-1": 192, "symmetry": "B1 (∥ c)", "relative_intensity": 0, "raman_active": true, "kinetic_energy": "Cl 77%"}, {"frequency_cm-1": 197, "symmetry": "B2 (∥ b)", "relative_intensity": 1, "raman_active": true, "kinetic_energy": "Cl 70%, C 16%"}, {"frequency_cm-1": 285, "symmetry": "B2 (∥ b)", "relative_intensity": 3, "raman_active": true, "kinetic_energy": "O 34%, H 33%, C 26%", "motion": "bends C₄H₈O₂ groups"}, {"frequency_cm-1": 293, "symmetry": "A", "relative_intensity": null, "raman_active": true, "kinetic_energy": "O 36%, H 34%, C 27%", "motion": "bends C₄H₈O₂ groups"}, {"frequency_cm-1": 296, "symmetry": "B2 (∥ b)", "relative_intensity": 3, "raman_active": true, "kinetic_energy": "H 46%, C 38%", "motion": "bends C₄H₈O₂ groups"}, {"frequency_cm-1": 297, "symmetry": "B3 (∥ a)", "relative_intensity": 0, "raman_active": true, "kinetic_energy": "O 37%, H 25%, C 24%", "motion": "bends C₄H₈O₂ groups"}, {"frequency_cm-1": 300, "symmetry": "A", "relative_intensity": null, "raman_active": true, "kinetic_energy": "H 47%, C 39%", "motion": "bends C₄H₈O₂ groups"}, {"frequency_cm-1": 302, "symmetry": "B1 (∥ c)", "relative_intensity": 4, "raman_active": true, "kinetic_energy": "H 37%, O 31%, C 30%", "motion": "bends C₄H₈O₂ groups"}, {"frequency_cm-1": 303, "symmetry": "B3 (∥ a)", "relative_intensity": 0, "raman_active": true, "kinetic_energy": "H 51%, C 41%", "motion": "bends C₄H₈O₂ groups"}, {"frequency_cm-1": 304, "symmetry": "B1 (∥ c)", "relative_intensity": 0, "raman_active": true, "kinetic_energy": "H 42%, C 34%, O 22%", "motion": "bends C₄H₈O₂ groups"}, {"frequency_cm-1": 363, "symmetry": "A", "relative_intensity": null, "raman_active": true, "kinetic_energy": "Li 81%"}, {"frequency_cm-1": 363, "symmetry": "B3 (∥ a)", "relative_intensity": 0, "raman_active": true, "kinetic_energy": "Li 65%, O 23%"}, {"frequency_cm-1": 370, "symmetry": "B2 (∥ b)", "relative_intensity": 21, "raman_active": true, "kinetic_energy": "Li 65%, O 24%"}, {"frequency_cm-1": 371, "symmetry": "B1 (∥ c)", "relative_intensity": 3, "raman_active": true, "kinetic_energy": "Li 77%"}, {"frequency_cm-1": 385, "symmetry": "B3 (∥ a)", "relative_intensity": 0, "raman_active": true, "kinetic_energy": "Li 78%"}, {"frequency_cm-1": 385, "symmetry": "B2 (∥ b)", "relative_intensity": 58, "raman_active": true, "kinetic_energy": "Li 77%"}, {"frequency_cm-1": 401, "symmetry": "B1 (∥ c)", "relative_intensity": 52, "raman_active": true, "kinetic_energy": "Li 78%"}, {"frequency_cm-1": 403, "symmetry": "A", "relative_intensity": null, "raman_active": true, "kinetic_energy": "Li 77%"}, {"frequency_cm-1": 418, "symmetry": "A", "relative_intensity": null, "raman_active": true, "kinetic_energy": "Li 84%"}, {"frequency_cm-1": 419, "symmetry": "B3 (∥ a)", "relative_intensity": 100, "raman_active": true, "kinetic_energy": "Li 84%"}, {"frequency_cm-1": 437, "symmetry": "B2 (∥ b)", "relative_intensity": 14, "raman_active": true, "kinetic_energy": "Li 85%"}, {"frequency_cm-1": 439, "symmetry": "B1 (∥ c)", "relative_intensity": 0, "raman_active": true, "kinetic_energy": "Li 90%"}, {"frequency_cm-1": 455, "symmetry": "B3 (∥ a)", "relative_intensity": 3, "raman_active": true, "kinetic_energy": "H 46%, O 29%, C 21%", "motion": "bends C₄H₈O₂ groups"}, {"frequency_cm-1": 455, "symmetry": "B1 (∥ c)", "relative_intensity": 2, "raman_active": true, "kinetic_energy": "H 45%, O 29%, C 20%", "motion": "bends C₄H₈O₂ groups"}, {"frequency_cm-1": 459, "symmetry": "A", "relative_intensity": null, "raman_active": true, "kinetic_energy": "H 38%, O 36%, C 17%", "motion": "bends C₄H₈O₂ groups"}, {"frequency_cm-1": 459, "symmetry": "B2 (∥ b)", "relative_intensity": 0, "raman_active": true, "kinetic_energy": "H 42%, O 26%, C 20%", "motion": "bends C₄H₈O₂ groups"}, {"frequency_cm-1": 481, "symmetry": "B1 (∥ c)", "relative_intensity": 6, "raman_active": true, "kinetic_energy": "O 45%, C 28%, Li 18%", "motion": "bends C₄H₈O₂ groups"}, {"frequency_cm-1": 485, "symmetry": "A", "relative_intensity": null, "raman_active": true, "kinetic_energy": "O 40%, C 30%, Li 17%", "motion": "bends C₄H₈O₂ groups"}, {"frequency_cm-1": 494, "symmetry": "A", "relative_intensity": null, "raman_active": true, "kinetic_energy": "C 59%, H 32%", "motion": "bends C₄H₈O₂ groups"}, {"frequency_cm-1": 495, "symmetry": "B2 (∥ b)", "relative_intensity": 0, "raman_active": true, "kinetic_energy": "C 58%, H 32%", "motion": "bends C₄H₈O₂ groups"}, {"frequency_cm-1": 495, "symmetry": "B3 (∥ a)", "relative_intensity": 0, "raman_active": true, "kinetic_energy": "C 44%, H 23%, O 20%", "motion": "bends C₄H₈O₂ groups"}, {"frequency_cm-1": 501, "symmetry": "B1 (∥ c)", "relative_intensity": 0, "raman_active": true, "kinetic_energy": "C 57%, H 32%", "motion": "bends C₄H₈O₂ groups"}, {"frequency_cm-1": 502, "symmetry": "B3 (∥ a)", "relative_intensity": 0, "raman_active": true, "kinetic_energy": "C 38%, O 27%, Li 19%", "motion": "bends C₄H₈O₂ groups"}, {"frequency_cm-1": 507, "symmetry": "B2 (∥ b)", "relative_intensity": 2, "raman_active": true, "kinetic_energy": "O 35%, Li 33%, C 24%", "motion": "bends C₄H₈O₂ groups"}, {"frequency_cm-1": 624, "symmetry": "A", "relative_intensity": null, "raman_active": true, "kinetic_energy": "H 58%, O 22%, C 19%", "motion": "bends C₄H₈O₂ groups"}, {"frequency_cm-1": 629, "symmetry": "B2 (∥ b)", "relative_intensity": 0, "raman_active": true, "kinetic_energy": "H 57%, O 23%, C 19%", "motion": "bends C₄H₈O₂ groups"}, {"frequency_cm-1": 631, "symmetry": "B3 (∥ a)", "relative_intensity": 1, "raman_active": true, "kinetic_energy": "H 60%, O 20%, C 19%", "motion": "bends C₄H₈O₂ groups"}, {"frequency_cm-1": 632, "symmetry": "B1 (∥ c)", "relative_intensity": 29, "raman_active": true, "kinetic_energy": "H 58%, O 22%, C 18%", "motion": "bends C₄H₈O₂ groups"}, {"frequency_cm-1": 841, "symmetry": "B2 (∥ b)", "relative_intensity": 0, "raman_active": true, "kinetic_energy": "C 56%, O 25%, H 19%"}, {"frequency_cm-1": 842, "symmetry": "B3 (∥ a)", "relative_intensity": 0, "raman_active": true, "kinetic_energy": "C 56%, O 25%, H 18%"}, {"frequency_cm-1": 845, "symmetry": "B1 (∥ c)", "relative_intensity": 0, "raman_active": true, "kinetic_energy": "C 56%, O 24%, H 19%"}, {"frequency_cm-1": 845, "symmetry": "A", "relative_intensity": null, "raman_active": true, "kinetic_energy": "C 56%, O 25%, H 19%"}, {"frequency_cm-1": 859, "symmetry": "B1 (∥ c)", "relative_intensity": 0, "raman_active": true, "kinetic_energy": "H 55%, C 32%", "motion": "bends C₄H₈O₂ groups"}, {"frequency_cm-1": 860, "symmetry": "B2 (∥ b)", "relative_intensity": 0, "raman_active": true, "kinetic_energy": "H 54%, C 32%", "motion": "bends C₄H₈O₂ groups"}, {"frequency_cm-1": 862, "symmetry": "B3 (∥ a)", "relative_intensity": 2, "raman_active": true, "kinetic_energy": "H 54%, C 32%", "motion": "bends C₄H₈O₂ groups"}, {"frequency_cm-1": 864, "symmetry": "A", "relative_intensity": null, "raman_active": true, "kinetic_energy": "H 51%, C 32%, O 17%", "motion": "bends C₄H₈O₂ groups"}, {"frequency_cm-1": 879, "symmetry": "B1 (∥ c)", "relative_intensity": 83, "raman_active": true, "kinetic_energy": "C 40%, O 38%, H 23%", "motion": "stretches C–O symmetrically"}, {"frequency_cm-1": 879, "symmetry": "A", "relative_intensity": null, "raman_active": true, "kinetic_energy": "C 39%, O 36%, H 25%", "motion": "stretches C–O symmetrically"}, {"frequency_cm-1": 887, "symmetry": "B2 (∥ b)", "relative_intensity": 8, "raman_active": true, "kinetic_energy": "O 39%, C 39%, H 23%", "motion": "stretches C–O symmetrically"}, {"frequency_cm-1": 893, "symmetry": "B3 (∥ a)", "relative_intensity": 22, "raman_active": true, "kinetic_energy": "C 38%, O 38%, H 24%", "motion": "stretches C–O symmetrically"}, {"frequency_cm-1": 896, "symmetry": "A", "relative_intensity": null, "raman_active": true, "kinetic_energy": "C 46%, H 36%, O 19%"}, {"frequency_cm-1": 900, "symmetry": "B3 (∥ a)", "relative_intensity": 22, "raman_active": true, "kinetic_energy": "C 46%, H 34%, O 20%"}, {"frequency_cm-1": 904, "symmetry": "B1 (∥ c)", "relative_intensity": 0, "raman_active": true, "kinetic_energy": "C 46%, H 35%, O 20%"}, {"frequency_cm-1": 907, "symmetry": "B2 (∥ b)", "relative_intensity": 2, "raman_active": true, "kinetic_energy": "C 47%, H 34%, O 19%"}, {"frequency_cm-1": 1022, "symmetry": "B2 (∥ b)", "relative_intensity": 2, "raman_active": true, "kinetic_energy": "C 55%, H 38%"}, {"frequency_cm-1": 1026, "symmetry": "B1 (∥ c)", "relative_intensity": 0, "raman_active": true, "kinetic_energy": "C 55%, H 38%"}, {"frequency_cm-1": 1026, "symmetry": "B3 (∥ a)", "relative_intensity": 0, "raman_active": true, "kinetic_energy": "C 55%, H 38%"}, {"frequency_cm-1": 1027, "symmetry": "A", "relative_intensity": null, "raman_active": true, "kinetic_energy": "C 55%, H 38%"}, {"frequency_cm-1": 1059, "symmetry": "A", "relative_intensity": null, "raman_active": true, "kinetic_energy": "C 51%, H 40%", "motion": "bends C₄H₈O₂ groups"}, {"frequency_cm-1": 1061, "symmetry": "B3 (∥ a)", "relative_intensity": 0, "raman_active": true, "kinetic_energy": "C 52%, H 40%", "motion": "bends C₄H₈O₂ groups"}, {"frequency_cm-1": 1062, "symmetry": "B1 (∥ c)", "relative_intensity": 2, "raman_active": true, "kinetic_energy": "C 52%, H 40%", "motion": "bends C₄H₈O₂ groups"}, {"frequency_cm-1": 1065, "symmetry": "B2 (∥ b)", "relative_intensity": 11, "raman_active": true, "kinetic_energy": "C 52%, H 40%", "motion": "bends C₄H₈O₂ groups"}, {"frequency_cm-1": 1074, "symmetry": "B3 (∥ a)", "relative_intensity": 62, "raman_active": true, "kinetic_energy": "C 53%, O 30%, H 17%", "motion": "stretches C–O antisymmetrically"}, {"frequency_cm-1": 1077, "symmetry": "B1 (∥ c)", "relative_intensity": 4, "raman_active": true, "kinetic_energy": "C 52%, O 28%, H 21%", "motion": "stretches C–O antisymmetrically"}, {"frequency_cm-1": 1080, "symmetry": "A", "relative_intensity": null, "raman_active": true, "kinetic_energy": "C 52%, O 35%", "motion": "stretches C–O antisymmetrically"}, {"frequency_cm-1": 1080, "symmetry": "B2 (∥ b)", "relative_intensity": 1, "raman_active": true, "kinetic_energy": "C 52%, O 37%", "motion": "stretches C–O antisymmetrically"}, {"frequency_cm-1": 1084, "symmetry": "B1 (∥ c)", "relative_intensity": 2, "raman_active": true, "kinetic_energy": "C 51%, O 30%, H 19%", "motion": "stretches C–O antisymmetrically"}, {"frequency_cm-1": 1086, "symmetry": "B3 (∥ a)", "relative_intensity": 60, "raman_active": true, "kinetic_energy": "C 51%, O 29%, H 20%", "motion": "stretches C–O antisymmetrically"}, {"frequency_cm-1": 1095, "symmetry": "A", "relative_intensity": null, "raman_active": true, "kinetic_energy": "C 53%, O 28%, H 19%", "motion": "stretches C–O antisymmetrically"}, {"frequency_cm-1": 1097, "symmetry": "B2 (∥ b)", "relative_intensity": 5, "raman_active": true, "kinetic_energy": "C 51%, O 25%, H 24%", "motion": "stretches C–O antisymmetrically"}, {"frequency_cm-1": 1111, "symmetry": "B2 (∥ b)", "relative_intensity": 3, "raman_active": true, "kinetic_energy": "C 52%, H 38%", "motion": "bends C₄H₈O₂ groups"}, {"frequency_cm-1": 1112, "symmetry": "B1 (∥ c)", "relative_intensity": 3, "raman_active": true, "kinetic_energy": "C 54%, H 32%", "motion": "bends C₄H₈O₂ groups"}, {"frequency_cm-1": 1112, "symmetry": "A", "relative_intensity": null, "raman_active": true, "kinetic_energy": "C 50%, H 44%", "motion": "bends C₄H₈O₂ groups"}, {"frequency_cm-1": 1113, "symmetry": "B3 (∥ a)", "relative_intensity": 40, "raman_active": true, "kinetic_energy": "C 52%, H 36%", "motion": "bends C₄H₈O₂ groups"}, {"frequency_cm-1": 1142, "symmetry": "B3 (∥ a)", "relative_intensity": 0, "raman_active": true, "kinetic_energy": "C 51%, H 41%", "motion": "bends C₄H₈O₂ groups"}, {"frequency_cm-1": 1146, "symmetry": "A", "relative_intensity": null, "raman_active": true, "kinetic_energy": "C 50%, H 42%", "motion": "bends C₄H₈O₂ groups"}, {"frequency_cm-1": 1150, "symmetry": "B1 (∥ c)", "relative_intensity": 0, "raman_active": true, "kinetic_energy": "C 50%, H 41%", "motion": "bends C₄H₈O₂ groups"}, {"frequency_cm-1": 1152, "symmetry": "B2 (∥ b)", "relative_intensity": 0, "raman_active": true, "kinetic_energy": "C 49%, H 42%", "motion": "bends C₄H₈O₂ groups"}, {"frequency_cm-1": 1239, "symmetry": "B2 (∥ b)", "relative_intensity": 1, "raman_active": true, "kinetic_energy": "H 94%", "motion": "bends C₄H₈O₂ groups"}, {"frequency_cm-1": 1241, "symmetry": "A", "relative_intensity": null, "raman_active": true, "kinetic_energy": "H 94%", "motion": "bends C₄H₈O₂ groups"}, {"frequency_cm-1": 1242, "symmetry": "B3 (∥ a)", "relative_intensity": 1, "raman_active": true, "kinetic_energy": "H 94%", "motion": "bends C₄H₈O₂ groups"}, {"frequency_cm-1": 1243, "symmetry": "B1 (∥ c)", "relative_intensity": 0, "raman_active": true, "kinetic_energy": "H 94%", "motion": "bends C₄H₈O₂ groups"}, {"frequency_cm-1": 1279, "symmetry": "B1 (∥ c)", "relative_intensity": 3, "raman_active": true, "kinetic_energy": "H 87%", "motion": "bends C₄H₈O₂ groups"}, {"frequency_cm-1": 1281, "symmetry": "B2 (∥ b)", "relative_intensity": 2, "raman_active": true, "kinetic_energy": "H 87%", "motion": "bends C₄H₈O₂ groups"}, {"frequency_cm-1": 1283, "symmetry": "A", "relative_intensity": null, "raman_active": true, "kinetic_energy": "H 86%", "motion": "bends C₄H₈O₂ groups"}, {"frequency_cm-1": 1286, "symmetry": "B3 (∥ a)", "relative_intensity": 20, "raman_active": true, "kinetic_energy": "H 86%", "motion": "bends C₄H₈O₂ groups"}, {"frequency_cm-1": 1318, "symmetry": "B1 (∥ c)", "relative_intensity": 3, "raman_active": true, "kinetic_energy": "H 81%", "motion": "bends C₄H₈O₂ groups"}, {"frequency_cm-1": 1318, "symmetry": "B3 (∥ a)", "relative_intensity": 0, "raman_active": true, "kinetic_energy": "H 81%", "motion": "bends C₄H₈O₂ groups"}, {"frequency_cm-1": 1319, "symmetry": "B2 (∥ b)", "relative_intensity": 13, "raman_active": true, "kinetic_energy": "H 79%", "motion": "bends C₄H₈O₂ groups"}, {"frequency_cm-1": 1320, "symmetry": "A", "relative_intensity": null, "raman_active": true, "kinetic_energy": "H 80%", "motion": "bends C₄H₈O₂ groups"}, {"frequency_cm-1": 1337, "symmetry": "A", "relative_intensity": null, "raman_active": true, "kinetic_energy": "H 86%", "motion": "bends C₄H₈O₂ groups"}, {"frequency_cm-1": 1339, "symmetry": "B2 (∥ b)", "relative_intensity": 0, "raman_active": true, "kinetic_energy": "H 86%", "motion": "bends C₄H₈O₂ groups"}, {"frequency_cm-1": 1340, "symmetry": "B3 (∥ a)", "relative_intensity": 0, "raman_active": true, "kinetic_energy": "H 84%", "motion": "bends C₄H₈O₂ groups"}, {"frequency_cm-1": 1342, "symmetry": "B1 (∥ c)", "relative_intensity": 3, "raman_active": true, "kinetic_energy": "H 84%", "motion": "bends C₄H₈O₂ groups"}, {"frequency_cm-1": 1356, "symmetry": "B3 (∥ a)", "relative_intensity": 2, "raman_active": true, "kinetic_energy": "H 82%", "motion": "bends C₄H₈O₂ groups"}, {"frequency_cm-1": 1359, "symmetry": "A", "relative_intensity": null, "raman_active": true, "kinetic_energy": "H 83%", "motion": "bends C₄H₈O₂ groups"}, {"frequency_cm-1": 1360, "symmetry": "B2 (∥ b)", "relative_intensity": 0, "raman_active": true, "kinetic_energy": "H 83%", "motion": "bends C₄H₈O₂ groups"}, {"frequency_cm-1": 1363, "symmetry": "B1 (∥ c)", "relative_intensity": 0, "raman_active": true, "kinetic_energy": "H 83%", "motion": "bends C₄H₈O₂ groups"}, {"frequency_cm-1": 1383, "symmetry": "A", "relative_intensity": null, "raman_active": true, "kinetic_energy": "H 76%, C 23%", "motion": "bends C₄H₈O₂ groups"}, {"frequency_cm-1": 1387, "symmetry": "B3 (∥ a)", "relative_intensity": 6, "raman_active": true, "kinetic_energy": "H 76%, C 22%", "motion": "bends C₄H₈O₂ groups"}, {"frequency_cm-1": 1391, "symmetry": "B2 (∥ b)", "relative_intensity": 0, "raman_active": true, "kinetic_energy": "H 76%, C 22%", "motion": "bends C₄H₈O₂ groups"}, {"frequency_cm-1": 1391, "symmetry": "B1 (∥ c)", "relative_intensity": 0, "raman_active": true, "kinetic_energy": "H 77%, C 21%", "motion": "bends C₄H₈O₂ groups"}, {"frequency_cm-1": 1401, "symmetry": "B1 (∥ c)", "relative_intensity": 0, "raman_active": true, "kinetic_energy": "H 77%, C 22%", "motion": "bends C₄H₈O₂ groups"}, {"frequency_cm-1": 1404, "symmetry": "B3 (∥ a)", "relative_intensity": 0, "raman_active": true, "kinetic_energy": "H 75%, C 24%", "motion": "bends C₄H₈O₂ groups"}, {"frequency_cm-1": 1405, "symmetry": "A", "relative_intensity": null, "raman_active": true, "kinetic_energy": "H 77%, C 23%", "motion": "bends C₄H₈O₂ groups"}, {"frequency_cm-1": 1405, "symmetry": "B2 (∥ b)", "relative_intensity": 1, "raman_active": true, "kinetic_energy": "H 76%, C 23%", "motion": "bends C₄H₈O₂ groups"}, {"frequency_cm-1": 1411, "symmetry": "B2 (∥ b)", "relative_intensity": 0, "raman_active": true, "kinetic_energy": "H 69%, C 30%", "motion": "bends C₄H₈O₂ groups"}, {"frequency_cm-1": 1416, "symmetry": "A", "relative_intensity": null, "raman_active": true, "kinetic_energy": "H 69%, C 30%", "motion": "bends C₄H₈O₂ groups"}, {"frequency_cm-1": 1416, "symmetry": "B1 (∥ c)", "relative_intensity": 0, "raman_active": true, "kinetic_energy": "H 70%, C 29%", "motion": "bends C₄H₈O₂ groups"}, {"frequency_cm-1": 1420, "symmetry": "B3 (∥ a)", "relative_intensity": 0, "raman_active": true, "kinetic_energy": "H 72%, C 27%", "motion": "bends C₄H₈O₂ groups"}, {"frequency_cm-1": 1459, "symmetry": "B3 (∥ a)", "relative_intensity": 4, "raman_active": true, "kinetic_energy": "H 92%", "motion": "bends C₄H₈O₂ groups"}, {"frequency_cm-1": 1461, "symmetry": "A", "relative_intensity": null, "raman_active": true, "kinetic_energy": "H 92%", "motion": "bends C₄H₈O₂ groups"}, {"frequency_cm-1": 1461, "symmetry": "B1 (∥ c)", "relative_intensity": 0, "raman_active": true, "kinetic_energy": "H 92%", "motion": "bends C₄H₈O₂ groups"}, {"frequency_cm-1": 1462, "symmetry": "B2 (∥ b)", "relative_intensity": 9, "raman_active": true, "kinetic_energy": "H 92%", "motion": "bends C₄H₈O₂ groups"}, {"frequency_cm-1": 1466, "symmetry": "B3 (∥ a)", "relative_intensity": 0, "raman_active": true, "kinetic_energy": "H 93%", "motion": "bends C₄H₈O₂ groups"}, {"frequency_cm-1": 1467, "symmetry": "A", "relative_intensity": null, "raman_active": true, "kinetic_energy": "H 93%", "motion": "bends C₄H₈O₂ groups"}, {"frequency_cm-1": 1470, "symmetry": "B1 (∥ c)", "relative_intensity": 7, "raman_active": true, "kinetic_energy": "H 92%", "motion": "bends C₄H₈O₂ groups"}, {"frequency_cm-1": 1473, "symmetry": "B3 (∥ a)", "relative_intensity": 0, "raman_active": true, "kinetic_energy": "H 92%", "motion": "bends C₄H₈O₂ groups"}, {"frequency_cm-1": 1474, "symmetry": "B2 (∥ b)", "relative_intensity": 1, "raman_active": true, "kinetic_energy": "H 93%", "motion": "bends C₄H₈O₂ groups"}, {"frequency_cm-1": 1475, "symmetry": "B1 (∥ c)", "relative_intensity": 0, "raman_active": true, "kinetic_energy": "H 93%", "motion": "bends C₄H₈O₂ groups"}, {"frequency_cm-1": 1478, "symmetry": "B2 (∥ b)", "relative_intensity": 15, "raman_active": true, "kinetic_energy": "H 92%", "motion": "bends C₄H₈O₂ groups"}, {"frequency_cm-1": 1480, "symmetry": "A", "relative_intensity": null, "raman_active": true, "kinetic_energy": "H 92%", "motion": "bends C₄H₈O₂ groups"}, {"frequency_cm-1": 1482, "symmetry": "B1 (∥ c)", "relative_intensity": 0, "raman_active": true, "kinetic_energy": "H 92%", "motion": "bends C₄H₈O₂ groups"}, {"frequency_cm-1": 1483, "symmetry": "B2 (∥ b)", "relative_intensity": 0, "raman_active": true, "kinetic_energy": "H 91%", "motion": "bends C₄H₈O₂ groups"}, {"frequency_cm-1": 1489, "symmetry": "A", "relative_intensity": null, "raman_active": true, "kinetic_energy": "H 91%", "motion": "bends C₄H₈O₂ groups"}, {"frequency_cm-1": 1489, "symmetry": "B3 (∥ a)", "relative_intensity": 1, "raman_active": true, "kinetic_energy": "H 91%", "motion": "bends C₄H₈O₂ groups"}, {"frequency_cm-1": 2992, "symmetry": "B3 (∥ a)", "relative_intensity": 22, "raman_active": true, "kinetic_energy": "H 94%", "motion": "stretches C–H"}, {"frequency_cm-1": 2992, "symmetry": "B1 (∥ c)", "relative_intensity": 0, "raman_active": true, "kinetic_energy": "H 94%", "motion": "stretches C–H"}, {"frequency_cm-1": 2997, "symmetry": "A", "relative_intensity": null, "raman_active": true, "kinetic_energy": "H 94%", "motion": "stretches C–H"}, {"frequency_cm-1": 2997, "symmetry": "B2 (∥ b)", "relative_intensity": 11, "raman_active": true, "kinetic_energy": "H 94%", "motion": "stretches C–H"}, {"frequency_cm-1": 3000, "symmetry": "B3 (∥ a)", "relative_intensity": 3, "raman_active": true, "kinetic_energy": "H 94%", "motion": "stretches C–H"}, {"frequency_cm-1": 3001, "symmetry": "B1 (∥ c)", "relative_intensity": 0, "raman_active": true, "kinetic_energy": "H 94%", "motion": "stretches C–H"}, {"frequency_cm-1": 3001, "symmetry": "A", "relative_intensity": null, "raman_active": true, "kinetic_energy": "H 94%", "motion": "stretches C–H"}, {"frequency_cm-1": 3002, "symmetry": "B2 (∥ b)", "relative_intensity": 0, "raman_active": true, "kinetic_energy": "H 94%", "motion": "stretches C–H"}, {"frequency_cm-1": 3006, "symmetry": "B2 (∥ b)", "relative_intensity": 31, "raman_active": true, "kinetic_energy": "H 94%", "motion": "stretches C–H"}, {"frequency_cm-1": 3006, "symmetry": "A", "relative_intensity": null, "raman_active": true, "kinetic_energy": "H 94%", "motion": "stretches C–H"}, {"frequency_cm-1": 3010, "symmetry": "B3 (∥ a)", "relative_intensity": 0, "raman_active": true, "kinetic_energy": "H 95%", "motion": "stretches C–H symmetrically"}, {"frequency_cm-1": 3011, "symmetry": "B1 (∥ c)", "relative_intensity": 2, "raman_active": true, "kinetic_energy": "H 95%", "motion": "stretches C–H symmetrically"}, {"frequency_cm-1": 3012, "symmetry": "A", "relative_intensity": null, "raman_active": true, "kinetic_energy": "H 94%", "motion": "stretches C–H"}, {"frequency_cm-1": 3012, "symmetry": "B2 (∥ b)", "relative_intensity": 23, "raman_active": true, "kinetic_energy": "H 94%", "motion": "stretches C–H symmetrically"}, {"frequency_cm-1": 3016, "symmetry": "B1 (∥ c)", "relative_intensity": 0, "raman_active": true, "kinetic_energy": "H 94%", "motion": "stretches C–H symmetrically"}, {"frequency_cm-1": 3017, "symmetry": "B3 (∥ a)", "relative_intensity": 0, "raman_active": true, "kinetic_energy": "H 94%", "motion": "stretches C–H symmetrically"}, {"frequency_cm-1": 3081, "symmetry": "A", "relative_intensity": null, "raman_active": true, "kinetic_energy": "H 91%", "motion": "stretches C–H antisymmetrically"}, {"frequency_cm-1": 3081, "symmetry": "B2 (∥ b)", "relative_intensity": 6, "raman_active": true, "kinetic_energy": "H 91%", "motion": "stretches C–H antisymmetrically"}, {"frequency_cm-1": 3082, "symmetry": "B3 (∥ a)", "relative_intensity": 0, "raman_active": true, "kinetic_energy": "H 91%", "motion": "stretches C–H antisymmetrically"}, {"frequency_cm-1": 3082, "symmetry": "B1 (∥ c)", "relative_intensity": 0, "raman_active": true, "kinetic_energy": "H 91%", "motion": "stretches C–H antisymmetrically"}, {"frequency_cm-1": 3095, "symmetry": "B2 (∥ b)", "relative_intensity": 0, "raman_active": true, "kinetic_energy": "H 91%", "motion": "stretches C–H antisymmetrically"}, {"frequency_cm-1": 3095, "symmetry": "A", "relative_intensity": null, "raman_active": true, "kinetic_energy": "H 91%", "motion": "stretches C–H antisymmetrically"}, {"frequency_cm-1": 3095, "symmetry": "B3 (∥ a)", "relative_intensity": 6, "raman_active": true, "kinetic_energy": "H 91%", "motion": "stretches C–H antisymmetrically"}, {"frequency_cm-1": 3095, "symmetry": "B1 (∥ c)", "relative_intensity": 1, "raman_active": true, "kinetic_energy": "H 91%", "motion": "stretches C–H antisymmetrically"}, {"frequency_cm-1": 3097, "symmetry": "A", "relative_intensity": null, "raman_active": true, "kinetic_energy": "H 91%", "motion": "stretches C–H antisymmetrically"}, {"frequency_cm-1": 3097, "symmetry": "B2 (∥ b)", "relative_intensity": 0, "raman_active": true, "kinetic_energy": "H 91%", "motion": "stretches C–H antisymmetrically"}, {"frequency_cm-1": 3097, "symmetry": "B1 (∥ c)", "relative_intensity": 0, "raman_active": true, "kinetic_energy": "H 91%", "motion": "stretches C–H antisymmetrically"}, {"frequency_cm-1": 3097, "symmetry": "B3 (∥ a)", "relative_intensity": 3, "raman_active": true, "kinetic_energy": "H 91%", "motion": "stretches C–H antisymmetrically"}, {"frequency_cm-1": 3116, "symmetry": "A", "relative_intensity": null, "raman_active": true, "kinetic_energy": "H 91%", "motion": "stretches C–H"}, {"frequency_cm-1": 3116, "symmetry": "B3 (∥ a)", "relative_intensity": 5, "raman_active": true, "kinetic_energy": "H 91%", "motion": "stretches C–H"}, {"frequency_cm-1": 3117, "symmetry": "B2 (∥ b)", "relative_intensity": 0, "raman_active": true, "kinetic_energy": "H 91%", "motion": "stretches C–H"}, {"frequency_cm-1": 3117, "symmetry": "B1 (∥ c)", "relative_intensity": 0, "raman_active": true, "kinetic_energy": "H 91%", "motion": "stretches C–H"}]}, "structure": {"cell": {"a": 7.114, "b": 7.437, "c": 11.359}, "sites": [["Li", "4a", 0.1393, 0.1226, 0.0366], ["H", "4a", -0.0037, 0.0333, 0.4706], ["H", "4a", 0.0391, 0.3333, 0.6042], ["H", "4a", 0.033, 0.8536, 0.6781], ["H", "4a", 0.0441, 0.2429, 0.4002], ["H", "4a", 0.0775, 0.5253, 0.2468], ["H", "4a", 0.0791, 0.0583, 0.7555], ["H", "4a", 0.0978, 0.8663, 0.2964], ["H", "4a", 0.1465, 0.6819, 0.8555], ["C", "4a", 0.0647, 0.0097, 0.2878], ["C", "4a", 0.0844, 0.1008, 0.4059], ["C", "4a", 0.1043, 0.8233, 0.8623], ["C", "4a", 0.1209, 0.9172, 0.7451], ["O", "4a", 0.1894, 0.0897, 0.2033], ["O", "4a", 0.2245, 0.9092, 0.9466], ["Cl", "4a", 0.1827, 0.6298, 0.4813]], "relaxed_in": "r²SCAN+rVV10", "starting_structure": "a measured one from the Crystallography Open Database"}, "ground_state": {"method": "r²SCAN+rVV10", "program": "dft", "energy_above_hull_meV_per_atom": 194, "magnetic_order": "none"}, "notes_on_the_results": {"notes": ["The second strongest line, at 879 cm⁻¹, is 83% as strong as the strongest, so a small error could make them change places.", "The Born charges, as means over directions and each element's atoms, are 1.03 for Li, 0.02 for H, 0.50 for C, −1.03 for O and −1.09 for Cl. A line's dipole needn't follow from the mean Born charges, since their principal values run from 0.14 to 1.01 for C and from −1.38 to −0.60 for O.", "The lowest vibration at Γ, at 46 cm⁻¹, is too near zero to tell whether the crystal would distort."]}, "run_times": {"this_property": ["r²SCAN+rVV10 finite-difference Γ-point phonons with their ground state (64 atoms, 18 k-points): 14 min on 16 vCPUs (Intel Xeon).", "r²SCAN DFPT permittivity and Born charges with their ground state (64 atoms, 18 k-points, further k-points of its own for the field's response): 13 s on 16 vCPUs (AMD EPYC).", "Together these used 3.8 vCPU-hours."]}}